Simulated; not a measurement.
{"formula": "Cu7Ag", "space_group": "C2/m", "property": "orbital make-up of the electronic states", "method": {"name": "r²SCAN, with Löwdin's projections of the states", "program": "our DFT code", "known_error": "In our tests on 61 crystals, our DFT code and VASP agreed within 0.05 eV on a centre and 1 point on a share nine times in ten, but another choice of orbitals often changes a share by 10 to 60% of itself, and typically moves a centre by 0.1 eV, or by 0.3 for an early metal's d and 0.7 for a metal's p."}, "notes": ["Our DFT code projects the states on free atoms' orbitals, made orthogonal by Löwdin's method, and our own script averages over energy, so counts and shares are approximate.", "A shell's centre is the mean energy of the middle 80% of its filled states, over all its element's atoms, and its marks are the means around their 10% and 90% points. Its count includes its share of the bonds, so a formally empty shell has one too.", "Energies are from the Fermi level, and states are counted down to −12 eV. A shell may have gaps between its marks, so its centre is a mean and needn't be a level. Weight in a distant band can pull a mark far out, and the centre too.", "Densities of states are of both spins, and are converged to about 5%, except beside narrow peaks and in dips. Those at the Fermi level are averaged over about 0.1 eV, so beside a steep edge they take in its tail."], "caution": "Some of these results are doubtful; see the notes after them.", "values": {"filled_shells": {"Cu 3d": {"electrons_per_atom": 9.8, "centre_eV": -2.9, "lower_mark_eV": -4.4, "upper_mark_eV": -1.8}, "Ag 4d": {"electrons_per_atom": 9.8, "centre_eV": -5.52, "lower_mark_eV": -6.8, "upper_mark_eV": -3.0}}, "states_at_the_fermi_level_per_eV_per_atom": 0.3, "mean_states_per_eV_per_atom_in_ranges_from_the_fermi_level": {"−1.5 to 0 eV": 0.33, "−0.3 to 0 eV": 0.29, "0 to 0.3 eV": 0.27, "0 to 1.5 eV": 0.26}, "shares_at_the_fermi_level_percent": {"Cu 3d": 30, "Ag 4d": 2, "the rest": 68}, "states_at_the_fermi_level_per_eV_per_atom_of_its_element": {"Cu 3d": 0.1, "Ag 4d": 0.054}}, "structure": {"cell": {"a": 16.86, "b": 2.611, "c": 4.459, "beta": 94.26}, "sites": [["Cu", "2a", 0, 0, 0], ["Cu", "4i", 0.1316, 0, 0.3739], ["Cu", "4i", 0.2485, 0, 0.7521], ["Cu", "4i", 0.3725, 0, 0.1156], ["Ag", "2d", 0, 0.5, 0.5]], "relaxed_in": "r²SCAN", "starting_structure": "a calculated one from the Open Quantum Materials Database"}, "ground_state": {"method": "r²SCAN", "program": "our DFT code", "energy_above_hull_meV_per_atom": 66, "magnetic_order": "none"}, "notes_on_the_results": {"notes": ["Within 1.5 eV of the Fermi level the density of states, per eV and atom and averaged over about 0.1 eV, is highest (0.54) at the lower end of that range. Within 1.5 eV of the Fermi level it is lowest (0.24) at +0.85 eV.", "The rest of the states lies in shells that aren't named, such as most elements' outer s, or in no orbital, as between the atoms. At the Fermi level it is so large that the named shells are a poor description. Most metals' empty p shells aren't projected on, so their neighbours' counts and shares take in part of that weight.", "The remaining notes are on the crystal's structure and ground state.", "Another structure of this formula, one from OQMD in space group Pmmm, lies 16 meV per atom below the crystal."]}, "run_times": {"this_property": ["Our DFT code, r²SCAN single point with density of states (8 atoms, 1,568 k-points, 9,375-point k-mesh for the density of states): 1.7 min on 16 vCPUs (AMD EPYC)."]}}